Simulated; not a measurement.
{"formula": "MnRhCu2", "space_group": "P4/mmm", "property": "altermagnetism and spin splitting", "method": {"name": "r²SCAN", "program": "dft", "known_error": "Its classing of a given order agreed with a second analysis for all 137 antiferromagnets in our tests, so it is as sure as the calculated order and structure."}, "notes": ["The remaining notes are on the crystal's structure and ground state.", "r²SCAN can give a metal moments that are too large, or that the real one lacks, and can choose the wrong order."], "values": {"is_altermagnet": false, "largest_spin_moment_within_a_sphere_μB": 3.89}, "structure": {"cell": {"a": 3.647, "c": 3.847}, "sites": [["Mn", "1a", 0, 0, 0], ["Rh", "1c", 0.5, 0.5, 0], ["Cu", "2e", 0, 0.5, 0.5]], "relaxed_in": "r²SCAN", "starting_structure": "a calculated one from the Alexandria database"}, "ground_state": {"method": "r²SCAN", "program": "dft", "energy_above_hull_meV_per_atom": 38, "magnetic_order": "antiferromagnetic"}, "notes_on_the_results": {"notes": ["In the calculated order, spins are parallel out to 3.65 Å, and opposed in all of the Mn–Mn pairs at 3.85 Å and in none at 5.16 Å. The real crystal's pattern can be another.", "It isn't an altermagnet, since a translation takes one spin's atoms to the other's, which makes the two spins' bands the same at every k-point. None of the orders that were searched is one."]}}